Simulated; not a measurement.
{"formula": "Sr3Zn2Al", "space_group": "Pnma", "property": "Bader charges", "method": {"name": "r²SCAN, with Bader's analysis of the density", "program": "our DFT code", "known_error": "In our tests on over 100 crystals, our DFT code's and VASP's mean charges of an element differed by 0.01 e in the median, and by about 0.3 e at most, in perchlorates, where our DFT code's match a calculation with all the electrons."}, "notes": ["Sites are numbered by element in the order of the structure's list, and are given only where an element's atoms differ by 0.05 e or more.", "A Bader charge is not an oxidation state: in a salt it's usually smaller, and in an alloy it also counts how the atoms share the space.", "Our own script averages the atoms' charges, and gives any maximum of the density on a bond between two like atoms of a non-metal or metalloid to those atoms.", "Electrons between the atoms, as in an electride, count as an atom's unless the density has a maximum there."], "values": {"mean_charges_e": {"Sr": 1.24, "Zn": -1.58, "Al": -0.56}, "charges_of_unlike_sites_e": {"Zn1": -1.68, "Zn2": -1.49}, "mean_basin_volumes_Å3": {"Sr": 25.2, "Zn": 44.4, "Al": 32.0}}, "structure": {"cell": {"a": 12.873, "b": 4.617, "c": 13.21}, "sites": [["Sr", "4c", 0.0599, 0.25, 0.1207], ["Sr", "4c", 0.1994, 0.25, 0.803], ["Sr", "4c", 0.3799, 0.25, 0.0594], ["Zn", "4c", 0.2956, 0.25, 0.4827], ["Zn", "4c", 0.4561, 0.25, 0.8172], ["Al", "4c", 0.1262, 0.25, 0.3655]], "relaxed_in": "r²SCAN", "starting_structure": "a calculated one from the Alexandria database"}, "ground_state": {"method": "r²SCAN", "program": "our DFT code", "energy_above_hull_meV_per_atom": 46, "magnetic_order": "none"}, "run_times": {"this_property": ["Our DFT code, r²SCAN single point with Bader charges (24 atoms, 126 k-points): 34 s on 16 vCPUs (Intel Xeon)."]}}